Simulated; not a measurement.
{"formula": "KUTaO6", "space_group": "Imma", "property": "effective masses", "method": {"name": "r²SCAN without spin–orbit coupling or phonons, as the bare bands' conductivity masses, averaged over each edge's carriers at 300 K", "program": "The DFT code and BoltzTraP2 26.3.1"}, "notes": ["A carrier's mass is the harmonic mean over directions.", "The distance to the next band is the least at one k-point, among the states within 0.1 eV of the edge.", "A density-of-states mass gives the effective density of states at 300 K, and can lie under the conductivity mass where a band isn't parabolic.", "Values are capped at 50 mₑ. A heavier mass is only rough, and the interpolation's noise can make it far too light.", "In reality an actinide's 5f bands are much changed by spin–orbit coupling and by correlation, which are left out, so the figures for any edge that is made of them are only a rough guide.", "Coordinates of k are in the reciprocal axes of the conventional cell.", "The remaining notes are on the crystal's structure and ground state.", "Where empty 5f levels set the gap, that in r²SCAN can be far narrower than a hybrid functional's, and we haven't tested it against measurement.", "With spin–orbit coupling a gap in r²SCAN is usually too narrow, so it needn't be nearer the real one than the gap without."], "caution": "Some of these results are doubtful; see the notes after them.", "values": {"electron_mass_mₑ": 28, "electron_masses_by_direction_mₑ": {"along b": 9.4, "along a": "over 50", "along c": "over 50"}, "electron_density_of_states_mass_mₑ": 23, "effective_density_of_conduction_states_at_300_K_per_cm3": 2.8e+21, "conduction_bottom_at": "Γ", "distance_to_the_next_conduction_band_eV": 0.0, "hole_mass_mₑ": 2.4, "hole_masses_by_direction_mₑ": {"along b": 1.8, "along c": 2.3, "along a": 3.8}, "hole_density_of_states_mass_mₑ": 5.4, "effective_density_of_valence_states_at_300_K_per_cm3": 3.1e+20, "valence_top_at": "zone-boundary point k = (0, 0.5, 0.5)", "distance_to_the_next_valence_band_eV": 0.0}, "structure": {"cell": {"a": 7.431, "b": 7.861, "c": 10.717}, "sites": [["K", "4e", 0, 0.25, 0.5682], ["U", "4a", 0, 0, 0], ["Ta", "4c", 0.25, 0.25, 0.25], ["O", "4e", 0, 0.25, 0.3053], ["O", "4e", 0, 0.25, 0.9283], ["O", "16j", 0.1987, 0.0707, 0.1235]], "relaxed_in": "r²SCAN", "starting_structure": "a calculated one from the Alexandria database"}, "ground_state": {"method": "r²SCAN", "program": "dft", "energy_above_hull_meV_per_atom": 55, "magnetic_order": "none"}, "notes_on_the_results": {"notes": ["Electrons, whose edge lies at Γ: 9.40 mₑ along b, 660 along a and 7300 along c, with a harmonic mean of 27.8. Their density-of-states mass, with all bands and valleys, is 23.2 mₑ. At the edge's own wavevector, the next band lies 0.14 eV higher. Among the states within 0.1 eV of the edge, that vertical distance falls to zero.", "HSE06 puts the conduction bottom at zone-boundary point k = (0, 0, 1), so the electrons' masses may differ from these.", "With spin–orbit coupling the conduction bottom is at the zone-boundary point k = (0, 0, 1), so the electrons' masses may differ from these."], "on_the_method": {"known_error": "We have no test on bands as narrow as its electrons', whose masses depend strongly on the functional, and whose real carriers often hop as small polarons."}}, "run_times": {"this_property": ["r²SCAN single point with band energies, 5 runs (18 atoms, 3×3×3 k-mesh): from 8 s (bands at 38 k-points) to 35 s (bands at 320 k-points) on 16 vCPUs (Intel Xeon), summing to 1.8 min.", "r²SCAN single point with band energies (18 atoms, 3×3×3 k-mesh, bands at 1 k-point): 10 s on 4 vCPUs (Intel Xeon).", "BoltzTraP2, band interpolation and Boltzmann transport (18 atoms, 8 bands, 501 irreducible k-points): 7 s on 4 vCPUs (Intel Xeon).", "Together these used 29 vCPU-minutes."]}}